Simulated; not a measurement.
{"formula": "K3InP2", "space_group": "Ibam", "property": "pair of antisites", "of": {"defect": "In and K on each other's sites", "charge": 0}, "method": {"name": "r²SCAN+rVV10 supercell, relaxed in a fixed cell", "program": "dft", "known_error": "It wasn't checked against measurement; in our tests larger cells changed it by up to 0.52 eV, and may change it by more where the two atoms aren't neighbours or leave their sites."}, "notes": ["Two nearby atoms of unlike elements, from among In and K, were exchanged in a supercell of 60 atoms that repeats every 13.0 Å, and all atoms were relaxed in the fixed cell.", "Only the neutral defect was calculated, though in a crystal with a gap a charged one may cost less.", "An element's sites are numbered in the order in which the structure lists them.", "The remaining notes are on the crystal's structure and ground state.", "The gap in r²SCAN+rVV10 is typically 20 to 30% too narrow, by our tests."], "values": {"energy_to_exchange_two_nearby_atoms_eV": 1.98}, "structure": {"cell": {"a": 7.57, "b": 14.45, "c": 6.755}, "sites": [["K", "4a", 0, 0, 0.25], ["K", "8j", 0.207, 0.3174, 0], ["In", "4b", 0.5, 0, 0.25], ["P", "8j", 0.1905, 0.5982, 0]], "relaxed_in": "r²SCAN+rVV10", "starting_structure": "a calculated one from the Materials Project"}, "ground_state": {"method": "r²SCAN+rVV10", "program": "dft", "energy_above_hull_meV_per_atom": 0, "magnetic_order": "none"}, "notes_on_the_results": {"notes": ["The cheapest pair is In–K1 (3.79 Å), whose exchange takes 1.98 eV.", "The mean distance to the atoms that were nearest to each site goes from 2.64 to 3.08 Å with K on In's site (4 P) and from 3.27 to 3.02 Å with In on K1's site (2 K and 4 P, which end at 2.57 to 3.56 Å). Those atoms are each site's nearest before the swap, and needn't be so afterwards. The distances that shorten by 0.4 Å or more, to under 3.6 Å, are 1 In–P from 3.22 to 2.57 Å, 1 K–P from 4.72 to 3.36 Å and 2 In–P from 3.22 to 2.77 Å. In all, 2 P move by 0.7 to 1.1 Å.", "The crystal's gap in r²SCAN+rVV10 is 1.24 eV, and the swap leaves no level deep in it, and no free electrons or holes.", "One K lies 7.6 Å away, about as far as the supercell reaches, yet its bond to one K, which is 5.4 Å from the defect, goes from 3.84 to 3.99 Å. So the distortion may be that of the defect and its copies together, and a lone one's may differ. A learned potential (PET-OMat) gave DFT its first guesses, and found no other low minimum by pushing the atoms around this pair, leaving aside any in which it goes back. Also relaxed: In–K2 (3.50 Å), 0.86 eV higher."]}, "run_times": {"this_property": ["The learned potential PET-OMat, relaxations of a supercell with an antisite pair (60 atoms, 2 defect positions): 44 s on 16 vCPUs (Intel Xeon).", "r²SCAN+rVV10 relaxation in a fixed cell, 3 runs (60 atoms, 4 k-points): from 31 s (6 steps) to 95 s (9 steps) on 16 vCPUs (Intel Xeon), summing to 3.3 min.", "r²SCAN+rVV10 single point, 5 runs (60 atoms): from 30 s (4 k-points, spin-polarised) to 74 s (2×2×2 k-mesh) on 16 vCPUs (Intel Xeon), summing to 3.8 min.", "r²SCAN+rVV10 single point, 2 runs (12 atoms): 12 s (20 k-points) and 16 s (40 k-points) on 4 vCPUs (Intel Xeon).", "Together these used 2.1 vCPU-hours.", "Its runs, timed or not, include those on the perfect crystal."]}}